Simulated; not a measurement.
{"formula": "VFeP", "space_group": "Pnma", "property": "band gap", "method": {"name": "HSE06, without phonons or spin–orbit coupling", "program": "dft", "known_error": "In our tests HSE06 closed several narrow gaps, of up to 0.3 eV, and an optical one of 0.75 eV. A zero can also be false where the real crystal has a lower symmetry."}, "notes": ["The run keeps the crystal's symmetry, so it could miss a gap that needs orbitals or charges to order."], "caution": "Some of these results are doubtful; see the notes after them.", "values": {"band_gap_eV": 0.0, "sizes_of_the_largest_moments_within_atomic_spheres_μB": {"Fe": 1.33, "V": 1.33}}, "structure": {"cell": {"a": 5.855, "b": 3.486, "c": 6.623}, "sites": [["V", "4c", 0.0234, 0.25, 0.1761], ["Fe", "4c", 0.1428, 0.25, 0.5628], ["P", "4c", 0.2707, 0.25, 0.8782]], "relaxed_in": "r²SCAN", "starting_structure": "a calculated one from the Materials Project"}, "ground_state": {"method": "r²SCAN", "program": "dft", "energy_above_hull_meV_per_atom": 0, "band_gap_eV": 0.0, "magnetic_order": "antiferromagnetic"}, "notes_on_the_results": {"notes": ["The valence and conduction bands overlap, by at least 0.09 eV.", "The moments change markedly in HSE06: one on V is 1.33 μB and has turned over, against 0.66 μB in r²SCAN.", "The remaining notes are on the crystal's structure and ground state.", "Learned potentials relaxed some other structures of this formula and put them higher, and DFT didn't calculate them, so one may still be lower.", "DFT often gives a metal weak moments that the real one lacks, so this one's may not be real."]}, "run_times": {"this_property": ["HSE06 single point with band energies (12 atoms, 108 k-points, bands at 10 k-points, spin-polarised): 9.0 min on 16 vCPUs (AMD EPYC).", "HSE06 single point (12 atoms, 108 k-points, spin-polarised): 9.4 min on 16 vCPUs (Intel Xeon).", "Together these used 4.9 vCPU-hours."]}}